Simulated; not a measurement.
{"formula": "SrAu2Ga5", "space_group": "C2/m", "property": "Bader charges", "method": {"name": "r²SCAN, with Bader's analysis of the density", "program": "our DFT code", "known_error": "In our tests on over 100 crystals, our DFT code's and VASP's mean charges of an element differed by 0.01 e in the median, and by about 0.3 e at most, in perchlorates, where our DFT code's match a calculation with all the electrons."}, "notes": ["Sites are numbered by element in the order of the structure's list, and are given only where an element's atoms differ by 0.05 e or more.", "A Bader charge is not an oxidation state: in a salt it's usually smaller, and in an alloy it also counts how the atoms share the space.", "Our own script averages the atoms' charges, and gives any maximum of the density on a bond between two like atoms of a non-metal or metalloid to those atoms.", "Electrons between the atoms, as in an electride, count as an atom's unless the density has a maximum there.", "The values leave out spin–orbit coupling."], "structure": {"cell": {"a": 10.793, "b": 7.336, "c": 4.314, "beta": 109.94}, "sites": [["Sr", "2a", 0, 0, 0], ["Au", "4i", 0.2491, 0, 0.7002], ["Ga", "2b", 0, 0.5, 0], ["Ga", "8j", 0.1375, 0.3131, 0.6626]], "relaxed_in": "r²SCAN", "starting_structure": "a calculated one from the Alexandria database"}, "values": {"mean_charges_e": {"Sr": 1.43, "Au": -1.11, "Ga": 0.16}, "charges_of_unlike_sites_e": {"Ga1": 0.11, "Ga2": 0.17}, "mean_basin_volumes_Å3": {"Sr": 19.2, "Au": 25.8, "Ga": 17.9}}, "ground_state": {"method": "r²SCAN", "program": "our DFT code", "energy_above_hull_meV_per_atom": 68, "magnetic_order": "none"}, "run_times": {"this_property": ["Our DFT code, r²SCAN single point with Bader charges (8 atoms, 576 k-points): 22 s on 16 vCPUs (Intel Xeon)."]}}